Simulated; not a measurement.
{"formula": "SrCaSn2", "space_group": "P4/mmm", "property": "Bader charges", "method": {"name": "r²SCAN, with Bader's analysis of the density", "program": "our DFT code", "known_error": "In our tests on over 100 crystals, our DFT code's and VASP's mean charges of an element differed by 0.01 e in the median, and by about 0.3 e at most, in perchlorates, where our DFT code's match a calculation with all the electrons."}, "notes": ["A Bader charge is not an oxidation state: in a salt it's usually smaller, and in an alloy it also counts how the atoms share the space.", "Our own script averages the atoms' charges, and gives any maximum of the density on a bond between two like atoms of a non-metal or metalloid to those atoms.", "Electrons between the atoms, as in an electride, count as an atom's unless the density has a maximum there.", "The values leave out spin–orbit coupling."], "structure": {"cell": {"a": 5.056, "c": 4.682}, "sites": [["Sr", "1a", 0, 0, 0], ["Ca", "1c", 0.5, 0.5, 0], ["Sn", "2e", 0, 0.5, 0.5]], "relaxed_in": "r²SCAN", "starting_structure": "a calculated one from the Alexandria database"}, "values": {"mean_charges_e": {"Sr": 1.27, "Ca": 1.33, "Sn": -1.3}, "mean_basin_volumes_Å3": {"Sr": 20.1, "Ca": 15.9, "Sn": 41.8}}, "ground_state": {"method": "r²SCAN", "program": "our DFT code", "energy_above_hull_meV_per_atom": 112, "magnetic_order": "none"}, "notes_on_the_results": {"notes": ["The remaining notes are on the crystal's structure and ground state.", "Another structure of this formula, one from Alexandria in space group Pmc2_1, lies 81 meV per atom below the crystal."]}, "run_times": {"this_property": ["Our DFT code, r²SCAN single point with Bader charges (4 atoms, 1,764 k-points): 44 s on 4 vCPUs (Intel Xeon)."]}}